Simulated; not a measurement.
{"material": "amorphous SiO₂/largely crystalline HfO₂ with an oxide layer of 75% Tl and 25% Ti", "family": "dipole layers between amorphous silica and largely crystalline hafnia", "design": {"dopant": "Tl", "codopant": "Ti", "share": 25}, "added_cations_1e14_per_cm2": {"Ti": 1.81, "Tl": 5.44}, "method": "Learned potentials made this structure. NEP89 quenched the two films, and PET-MAD relaxed them, and then, with every mass set to 25 u, melted the middle of the stack at 5000 K, held it at 3200 K for 4.5 ps, cooled it to 1400 K in 9 ps and then to 100 K, and relaxed it. r²SCAN at 500 eV (PAW, Γ point, dipole correction) then relaxed it for up to 12 steps, towards 0.12 eV/Å. Atoms tagged 0 stayed where the potentials put them, and those tagged 2 moved as one body. The undoped stacks' and crystalline oxides' values were calculated beforehand in the DFT code, with the same PAW files. A threshold shift is the vacuum step of a blank, which is the same stack with a layer of HfO₂, less this stack's.", "check_against_measurements": "This method missed its check: for six elements, differences between mean shifts were 0.32 V off, where 0.25 was allowed and predicting no change gives 0.44. That supports a large change's direction, and not its size. The other quantities are unchecked. Measured with Ti alone, in other stacks: about +0.25 V for 1 nm of its oxide (Maeng et al., Applied Physics Letters 96, 082905, 2010). No measured shift was compared for Tl.", "limits": "There is no silicon channel, gate metal or fixed charge, and the layer was put at the interface by hand. The potentials have no explicit long-range electrostatics. PET-MAD's energies favour large dipoles more than r²SCAN's do, so it probably exaggerates differences between layers. The slab's free faces can set its gap. The melt's height is fixed by an assumed volume for each oxide, which the added thickness mostly repeats.", "note": "This is one small glass. Its step scatters from glass to glass by 0.6 to 1.2 V, depending on the layer, so only the mean of many is a prediction. A state's shares are as the DFT code divides it among the atoms, and another division would give other shares.", "zero_of_the_shifts": "The blank only adds HfO₂ to HfO₂, which should shift nothing, yet its vacuum step lies 0.26 ± 0.05 V from that of the stack with no layer, for an unknown cause. So the zero of these shifts is unsure by about that much, and those from the blank were mostly more negative than the measured ones.", "threshold_shift_of_all_cells_V": {"mean": -0.962, "standard_error": 0.072, "cells": 125, "mean_from_the_stack_with_no_layer": -0.69}, "r2SCAN": {"vacuum_step_hafnia_less_silica_eV": -0.579, "slab_gap_eV": 3.241, "highest_filled_state_shares": {"O": 0.67, "Si": 0.03, "Hf": 0.01, "Tl": 0.29, "Ti": 0.0}, "lowest_empty_state_shares": {"O": 0.28, "Si": 0.0, "Hf": 0.08, "Tl": 0.21, "Ti": 0.43}, "threshold_shift_V": -1.111, "largest_force_left_eV_per_angstrom": 0.112, "dopants": {"Ti": {"effective_coordination_number": 4.48, "oxygen_bond_angstrom": 1.877, "share_of_its_oxygens_on_Si": 0.1, "share_of_its_oxygens_on_Hf": 0.9}, "Tl": {"effective_coordination_number": 4.04, "oxygen_bond_angstrom": 2.671, "share_of_its_oxygens_on_Si": 0.48, "share_of_its_oxygens_on_Hf": 0.68}}, "Si_O_Si_bridges": 44, "oxygens_on_one_Si": 8, "O_O_bonds": 0}, "structure_from_the_learned_potentials": {"cell_angstrom": [10.5, 10.5, 29.0], "elements": "O O O O O O O O O Si O O Si Si O Si Si Si O O O O O O O Si O O O O O Si O O O O O O O O O O Si Si Si O Si O O O Si O O O Si Si O O Si Si Si O Si O Si Si O O Si O Si Si O Hf O O O O O O O Hf Hf O O O Hf Hf O Hf O O O Hf Hf O Hf O O O Hf O O O O O O Hf O O O O Hf O O Hf O Hf Hf O O O O Hf O Hf O O O O O Hf O Hf Hf O Hf Hf O Hf O Hf O O Tl O O Ti Tl Ti Tl O Tl O O O O Tl Tl", "tags": "100100010010101110101101110110001101111000110010000000101110111110110000222121121221112121122211111112121211212221111122122112111222221221222122111111111111111", "positions_angstrom": [[2.429, 2.322, 10.199], [7.977, 2.748, 6.855], [0.426, 9.484, 7.437], [1.058, 7.86, 10.863], [2.584, 2.646, 5.727], [4.185, 0.449, 6.188], [9.515, 9.741, 5.25], [1.621, 5.552, 9.89], [2.039, 4.202, 7.754], [7.746, 1.691, 8.05], [0.275, 9.976, 12.092], [6.371, 1.012, 7.593], [2.667, 0.942, 9.406], [0.568, 9.525, 5.811], [7.216, 4.25, 11.99], [5.25, 4.972, 9.699], [1.619, 6.402, 11.288], [9.56, 9.828, 8.225], [6.569, 10.248, 10.212], [1.297, 8.131, 5.313], [8.411, 5.952, 10.26], [4.21, 0.561, 9.591], [8.597, 4.931, 5.613], [8.42, 8.906, 12.322], [7.461, 2.201, 9.552], [3.471, 2.857, 11.384], [0.085, 3.268, 6.225], [7.684, 6.559, 12.791], [5.846, 6.061, 10.793], [8.351, 9.051, 7.469], [9.152, 0.88, 8.055], [5.559, 10.349, 6.846], [6.686, 1.762, 12.044], [0.734, 5.708, 12.43], [2.138, 6.81, 7.489], [1.786, 10.233, 9.998], [9.546, 9.281, 9.764], [7.143, 2.729, 14.366], [2.468, 3.656, 12.375], [9.245, 4.48, 8.197], [2.243, 1.184, 7.88], [7.773, 6.522, 7.564], [8.203, 7.878, 13.576], [3.946, 8.049, 12.013], [9.147, 3.828, 6.689], [1.614, 5.299, 5.43], [7.536, 2.914, 12.799], [8.038, 7.598, 5.228], [1.598, 0.23, 5.478], [6.657, 4.666, 8.824], [1.607, 3.85, 6.235], [4.051, 5.562, 8.747], [10.165, 6.702, 6.593], [6.602, 9.758, 5.707], [7.274, 1.095, 10.726], [1.216, 6.734, 6.154], [5.39, 9.517, 16.124], [4.831, 7.915, 13.325], [5.134, 9.741, 9.645], [2.69, 1.112, 6.31], [7.297, 5.767, 11.468], [3.169, 6.644, 11.73], [9.36, 9.754, 11.327], [4.634, 8.565, 10.618], [1.536, 9.337, 11.316], [8.066, 5.465, 8.745], [4.59, 3.756, 10.55], [8.787, 0.734, 11.138], [8.619, 6.443, 6.192], [5.19, 9.317, 8.078], [2.451, 5.576, 8.502], [8.099, 9.102, 5.858], [5.527, 4.074, 21.955], [4.058, 7.575, 23.342], [2.762, 2.328, 23.717], [4.068, 4.984, 19.204], [5.204, 9.324, 23.768], [6.707, 5.8, 20.127], [8.805, 2.843, 16.552], [8.057, 4.076, 21.765], [9.942, 0.913, 18.858], [6.644, 5.824, 22.246], [1.393, 2.328, 22.242], [8.7, 8.23, 17.101], [1.395, 5.938, 20.124], [7.06, 8.17, 14.706], [1.395, 9.326, 22.24], [2.493, 6.063, 16.382], [10.456, 2.324, 23.769], [0.243, 7.547, 19.458], [0.808, 7.278, 17.503], [2.763, 9.329, 23.715], [2.761, 5.831, 23.716], [4.058, 0.575, 23.345], [10.298, 4.092, 16.896], [8.633, 0.124, 15.123], [1.268, 0.578, 19.343], [1.826, 4.431, 17.592], [9.899, 3.844, 18.829], [4.077, 1.631, 12.174], [4.919, 7.816, 15.318], [2.808, 7.576, 21.758], [1.394, 9.191, 20.092], [5.202, 5.824, 23.768], [0.645, 5.651, 15.478], [8.012, 5.828, 23.722], [4.564, 6.183, 16.731], [9.105, 1.999, 14.866], [0.277, 4.077, 21.956], [6.727, 4.379, 18.017], [0.278, 7.577, 21.955], [10.456, 9.326, 23.768], [9.308, 7.576, 23.348], [9.146, 2.734, 12.931], [1.722, 2.401, 20.082], [8.11, 4.18, 19.563], [9.264, 8.946, 19.632], [7.466, 9.579, 16.305], [4.056, 4.074, 23.346], [8.058, 0.576, 21.763], [6.76, 9.393, 20.18], [8.014, 2.328, 23.723], [8.059, 7.575, 21.764], [1.409, 4.437, 13.861], [8.939, 5.576, 16.656], [6.645, 2.327, 22.248], [9.179, 6.281, 19.51], [6.267, 7.397, 18.167], [2.799, 9.202, 12.303], [2.807, 0.577, 21.759], [5.53, 0.577, 21.956], [9.31, 0.575, 23.346], [0.279, 0.576, 21.952], [1.393, 5.828, 22.242], [2.279, 4.273, 19.549], [5.204, 2.325, 23.772], [6.646, 9.326, 22.245], [8.17, 0.436, 19.581], [5.532, 7.575, 21.955], [9.308, 4.076, 23.349], [8.013, 9.329, 23.721], [7.672, 7.656, 19.57], [2.805, 4.077, 21.761], [10.455, 5.827, 23.77], [4.34, 1.667, 14.346], [2.32, 0.359, 17.775], [9.542, 7.641, 14.46], [5.557, 5.68, 18.393], [1.553, 9.968, 15.633], [9.816, 7.061, 16.214], [10.426, 3.227, 10.561], [2.945, 7.868, 15.57], [4.742, 1.241, 17.722], [7.236, 0.255, 17.856], [7.368, 2.322, 20.016], [0.448, 3.014, 15.044], [3.008, 4.948, 14.836], [6.758, 4.929, 15.43], [4.053, 8.623, 19.586]]}, "structure_after_r2SCAN": {"cell_angstrom": [10.5, 10.5, 29.0], "elements": "O O O O O O O O O Si O O Si Si O Si Si Si O O O O O O O Si O O O O O Si O O O O O O O O O O Si Si Si O Si O O O Si O O O Si Si O O Si Si Si O Si O Si Si O O Si O Si Si O Hf O O O O O O O Hf Hf O O O Hf Hf O Hf O O O Hf Hf O Hf O O O Hf O O O O O O Hf O O O O Hf O O Hf O Hf Hf O O O O Hf O Hf O O O O O Hf O Hf Hf O Hf Hf O Hf O Hf O O Tl O O Ti Tl Ti Tl O Tl O O O O Tl Tl", "tags": "100100010010101110101101110110001101111000110010000000101110111110110000222121121221112121122211111112121211212221111122122112111222221221222122111111111111111", "positions_angstrom": [[2.515, 2.423, 10.22], [7.977, 2.748, 6.855], [0.426, 9.484, 7.437], [1.156, 7.986, 10.85], [2.584, 2.646, 5.727], [4.185, 0.449, 6.188], [9.515, 9.741, 5.25], [1.676, 5.64, 9.912], [2.039, 4.202, 7.754], [7.746, 1.691, 8.05], [0.349, 10.126, 12.062], [6.371, 1.012, 7.593], [2.733, 1.048, 9.402], [0.568, 9.525, 5.811], [7.255, 4.428, 12.093], [5.283, 5.029, 9.699], [1.731, 6.542, 11.273], [9.56, 9.828, 8.225], [6.604, 10.378, 10.241], [1.297, 8.131, 5.313], [8.437, 5.985, 10.241], [4.292, 0.7, 9.503], [8.597, 4.931, 5.613], [8.44, 9.185, 12.275], [7.441, 2.284, 9.515], [3.598, 2.907, 11.404], [0.085, 3.268, 6.225], [7.775, 6.816, 12.72], [5.891, 6.154, 10.76], [8.351, 9.051, 7.469], [9.152, 0.88, 8.055], [5.559, 10.349, 6.846], [6.843, 1.905, 12.097], [0.878, 5.833, 12.424], [2.138, 6.81, 7.489], [1.888, 10.335, 10.018], [9.586, 9.343, 9.771], [7.334, 2.927, 14.423], [2.71, 3.789, 12.438], [9.245, 4.48, 8.197], [2.243, 1.184, 7.88], [7.773, 6.522, 7.564], [8.356, 8.128, 13.5], [4.041, 8.217, 11.99], [9.147, 3.828, 6.689], [1.614, 5.299, 5.43], [7.671, 3.081, 12.85], [8.038, 7.598, 5.228], [1.598, 0.23, 5.478], [6.657, 4.666, 8.824], [1.607, 3.85, 6.235], [4.051, 5.562, 8.747], [10.165, 6.702, 6.593], [6.602, 9.758, 5.707], [7.332, 1.231, 10.74], [1.216, 6.734, 6.154], [5.728, 10.253, 15.82], [5.084, 8.195, 13.181], [5.187, 9.864, 9.617], [2.69, 1.112, 6.31], [7.34, 5.91, 11.477], [3.274, 6.787, 11.754], [9.44, 9.945, 11.287], [4.633, 8.695, 10.553], [1.617, 9.458, 11.336], [8.066, 5.465, 8.745], [4.704, 3.797, 10.566], [8.893, 0.924, 11.029], [8.619, 6.443, 6.192], [5.19, 9.317, 8.078], [2.451, 5.576, 8.502], [8.099, 9.102, 5.858], [5.963, 5.046, 21.786], [4.493, 8.546, 23.174], [3.198, 3.299, 23.549], [4.463, 6.022, 19.012], [5.64, 10.296, 23.599], [7.088, 6.812, 19.934], [9.072, 3.553, 16.474], [8.493, 5.047, 21.596], [10.424, 1.808, 18.639], [7.08, 6.796, 22.077], [1.829, 3.299, 22.074], [9.216, 8.889, 16.995], [1.829, 6.885, 19.952], [7.332, 8.535, 14.698], [1.83, 10.298, 22.072], [2.888, 6.672, 16.237], [10.891, 3.296, 23.6], [0.662, 8.442, 19.239], [1.247, 7.984, 17.329], [3.199, 10.301, 23.546], [3.197, 6.802, 23.548], [4.493, 1.546, 23.176], [10.656, 4.708, 16.837], [9.034, 0.572, 15.142], [1.743, 1.518, 19.226], [2.213, 5.125, 17.512], [10.259, 4.667, 18.766], [4.186, 1.654, 12.161], [5.218, 8.486, 15.153], [3.243, 8.548, 21.589], [1.82, 10.103, 19.905], [5.638, 6.795, 23.599], [1.032, 6.179, 15.399], [8.448, 6.799, 23.553], [5.016, 6.921, 16.521], [9.384, 2.465, 14.912], [0.713, 5.048, 21.787], [7.074, 5.271, 17.918], [0.714, 8.548, 21.786], [10.892, 10.298, 23.599], [9.744, 8.547, 23.179], [9.295, 2.972, 12.921], [2.151, 3.35, 19.946], [8.501, 5.132, 19.431], [9.698, 9.888, 19.443], [7.755, 10.091, 16.27], [4.492, 5.045, 23.177], [8.493, 1.548, 21.595], [7.192, 10.334, 20.011], [8.45, 3.3, 23.554], [8.495, 8.546, 21.595], [1.8, 4.798, 13.883], [9.349, 6.234, 16.654], [7.081, 3.298, 22.079], [9.601, 7.2, 19.421], [6.77, 8.375, 17.849], [2.865, 9.316, 12.334], [3.243, 1.548, 21.59], [5.965, 1.548, 21.787], [9.746, 1.546, 23.178], [0.714, 1.548, 21.783], [1.828, 6.799, 22.073], [2.729, 5.214, 19.441], [5.64, 3.297, 23.604], [7.081, 10.297, 22.076], [8.629, 1.359, 19.382], [5.967, 8.547, 21.786], [9.743, 5.047, 23.181], [8.449, 10.3, 23.552], [8.112, 8.618, 19.378], [3.241, 5.048, 21.593], [10.89, 6.798, 23.602], [4.582, 1.979, 14.353], [2.88, 1.255, 17.727], [9.765, 7.93, 14.259], [5.988, 6.648, 18.216], [1.949, 10.649, 15.745], [10.215, 7.658, 16.061], [10.528, 3.384, 10.623], [3.243, 8.486, 15.418], [5.32, 2.258, 17.589], [7.683, 0.967, 17.678], [7.79, 3.247, 19.827], [0.76, 3.473, 15.039], [3.405, 5.463, 14.766], [7.151, 5.316, 15.376], [4.431, 9.494, 19.446]]}, "run_times": ["melt and quench of 2 cells with the learned potential PET-MAD, 64 runs (159 atoms): 1,997 to 5,311 s each on 4 vCPUs (AMD EPYC, Intel Xeon).", "r²SCAN relaxation, 125 runs (159 atoms): 112 to 1,273 s each on 16 vCPUs (AMD EPYC, Intel Xeon).", "HSE06 single point, 4 runs (159 atoms): 459 to 720 s each on 16 vCPUs (AMD EPYC)."]}